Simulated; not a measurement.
{"formula": "Zr5AsP4", "space_group": "Immm", "property": "orbital make-up of the electronic states", "method": {"name": "r²SCAN, with Löwdin's projections of the states", "program": "our DFT code", "known_error": "In our tests on 61 crystals, our DFT code and VASP agreed within 0.05 eV on a centre and 1 point on a share nine times in ten, but another choice of orbitals often changes a share by 10 to 60% of itself, and typically moves a centre by 0.1 eV, or by 0.3 for an early metal's d and 0.7 for a metal's p."}, "notes": ["Our DFT code projects the states on free atoms' orbitals, made orthogonal by Löwdin's method, and our own script averages over energy, so counts and shares are approximate.", "A shell's centre is the mean energy of the middle 80% of its filled states, over all its element's atoms, and its marks are the means around their 10% and 90% points. Its count includes its share of the bonds, so a formally empty shell has one too.", "Energies are from the Fermi level, and states are counted down to −17 eV. A shell may have gaps between its marks, so its centre is a mean and needn't be a level. Weight in a distant band can pull a mark far out, and the centre too.", "Densities of states are of both spins, and are converged to about 5%, except beside narrow peaks and in dips. Those at the Fermi level are averaged over about 0.1 eV, so beside a steep edge they take in its tail.", "The rest of the states lies in shells that aren't named, such as most elements' outer s, or in no orbital, as between the atoms. Most metals' empty p shells aren't projected on, so their neighbours' counts and shares take in part of that weight."], "values": {"filled_shells": {"Zr 4d": {"electrons_per_atom": 3.1, "centre_eV": -3.55, "lower_mark_eV": null, "upper_mark_eV": -0.5}, "As 4s": {"electrons_per_atom": 1.5, "centre_eV": -12.01, "lower_mark_eV": -12.7, "upper_mark_eV": -10.5}, "As 4p": {"electrons_per_atom": 3.8, "centre_eV": -4.01, "lower_mark_eV": -5.7, "upper_mark_eV": -2.1}, "P 3p": {"electrons_per_atom": 3.8, "centre_eV": -4.2, "lower_mark_eV": -5.7, "upper_mark_eV": -2.5}}, "states_at_the_fermi_level_per_eV_per_atom": 0.45, "mean_states_per_eV_per_atom_in_ranges_from_the_fermi_level": {"−1.5 to 0 eV": 0.3, "−0.3 to 0 eV": 0.43, "0 to 0.3 eV": 0.52, "0 to 1.5 eV": 0.69}, "shares_at_the_fermi_level_percent": {"Zr 4d": 80, "P 3p": 10, "As 4p": 3, "the rest": 7}, "states_at_the_fermi_level_per_eV_per_atom_of_its_element": {"Zr 4d": 0.72, "As 4s": 0.012, "As 4p": 0.12, "P 3p": 0.11}}, "structure": {"cell": {"a": 3.761, "b": 5.329, "c": 18.839}, "sites": [["Zr", "2a", 0, 0, 0], ["Zr", "4i", 0, 0, 0.1999], ["Zr", "4i", 0, 0, 0.3942], ["As", "2d", 0.5, 0, 0.5], ["P", "4j", 0.5, 0, 0.0999], ["P", "4j", 0.5, 0, 0.2982]], "relaxed_in": "r²SCAN", "starting_structure": "a calculated one from the Alexandria database"}, "ground_state": {"method": "r²SCAN", "program": "our DFT code", "energy_above_hull_meV_per_atom": 72, "magnetic_order": "none"}, "notes_on_the_results": {"notes": ["Part of Zr 4d lies far down, among the s bands, which pull its lower mark down to −8.5 eV, so that isn't given as a value.", "Within 1.5 eV of the Fermi level the density of states, per eV and atom and averaged over about 0.1 eV, is highest (0.98) at the upper end of that range. Within 1.5 eV of the Fermi level it is lowest (0.16) at the lower end of that range."]}, "run_times": {"this_property": ["Our DFT code, r²SCAN single point with density of states (10 atoms, 10×10×10 k-mesh, 18×18×18 k-mesh for the density of states): 77 s on 16 vCPUs (Intel Xeon)."]}}